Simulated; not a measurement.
{"formula": "C18H46Cl2N2O2Si2", "space_group": "P-1", "property": "refractive index and optical absorption", "method": {"name": "r²SCAN+rVV10 by independent particles, moved to HSE06's gap, without excitons, local fields, phonons or spin–orbit coupling", "program": "dft", "known_error": "In our tests on three crystals of molecules or rare-gas atoms the refractive index was 6 to 9% too high, partly because their relaxed cells are denser than the measured ones."}, "notes": ["The onsets rest on HSE06's gap, which is too narrow in such crystals, and leave out excitons, which lower a real edge and so take back much of that error, or reverse it. In our two tests, that gap lay 0.3 and 0.4 eV above the measured edge of absorption.", "Coordinates of k are in the reciprocal axes of the conventional cell.", "The remaining notes are on the crystal's structure and ground state.", "In a crystal of molecules, the gap in r²SCAN+rVV10 was typically 35 to 45% narrower than by G₀W₀ in our tests."], "structure": {"cell": {"a": 6.131, "b": 6.203, "c": 18.475, "alpha": 88.86, "beta": 88.02, "gamma": 62.12}, "sites": [["N", "2i", 0.1785, 0.2468, 0.4347], ["H", "2i", 0.0141, 0.7487, 0.6571], ["H", "2i", 0.0299, 0.2196, 0.6913], ["H", "2i", 0.0344, 0.3885, 0.7666], ["H", "2i", 0.0733, 0.6202, 0.4372], ["H", "2i", 0.0774, 0.9207, 0.8881], ["H", "2i", 0.0817, 0.6261, 0.0888], ["H", "2i", 0.1215, 0.0969, 0.0432], ["H", "2i", 0.1306, 0.1926, 0.1321], ["H", "2i", 0.1415, 0.1215, 0.4632], ["H", "2i", 0.1598, 0.0688, 0.772], ["H", "2i", 0.1756, 0.4547, 0.5622], ["H", "2i", 0.2185, 0.3448, 0.3283], ["H", "2i", 0.27, 0.646, 0.0174], ["H", "2i", 0.275, 0.6145, 0.7814], ["H", "2i", 0.3138, 0.8245, 0.3622], ["H", "2i", 0.2896, 0.4096, 0.8939], ["H", "2i", 0.3598, 0.2089, 0.4469], ["H", "2i", 0.4026, 0.4248, 0.086], ["H", "2i", 0.4, 0.097, 0.8744], ["H", "2i", 0.4319, 0.1886, 0.9619], ["H", "2i", 0.4344, 0.6052, 0.6993], ["H", "2i", 0.4561, 0.0804, 0.6515], ["H", "2i", 0.4999, 0.7177, 0.7777], ["Si", "2i", 0.2987, 0.7326, 0.2182], ["C", "2i", -0.0055, 0.503, 0.541], ["C", "2i", 0.0085, 0.2336, 0.7504], ["C", "2i", 0.1088, 0.0564, 0.1008], ["C", "2i", 0.1726, 0.2137, 0.3557], ["C", "2i", 0.2628, 0.6128, 0.0756], ["C", "2i", 0.3079, 0.7971, 0.1183], ["C", "2i", 0.3581, 0.957, 0.3335], ["C", "2i", 0.4387, 0.226, 0.9038], ["C", "2i", 0.4549, 0.5784, 0.7579], ["O", "2i", 0.3493, 0.9432, 0.2575], ["Cl", "2i", 0.294, 0.8378, 0.5522]], "relaxed_in": "r²SCAN+rVV10", "starting_structure": "a measured one from the Crystallography Open Database"}, "values": {"refractive_index_at_long_wavelengths": 1.59, "electronic_permittivity": 2.51, "refractive_index_at_589_nm": 1.6, "refractive_index_at_589_nm_by_polarisation": {"at 24° from b": 1.59, "at 20° from a": 1.6, "at 28° from c": 1.61}, "birefringence_at_long_wavelengths": 0.016, "birefringence_at_589_nm": 0.018, "abbe_number": 60, "onset_of_direct_absorption_at_1_per_μm_eV": 6.98, "onset_above_band_gap_eV": 0.39, "onset_of_direct_absorption_at_10_per_μm_eV": 7.26, "direct_absorption_at_589_nm_per_μm": 0, "efficiency_of_an_ideal_solar_cell_0.5_μm_thick_by_direct_absorption_percent": 0.0}, "ground_state": {"method": "r²SCAN+rVV10", "program": "dft", "energy_above_hull_meV_per_atom": 122, "magnetic_order": "none"}, "notes_on_the_results": {"notes": ["Every transition is moved up by 0.96 eV, which makes the least direct gap 6.68 eV, as in HSE06. The band gap in HSE06 is 6.58 eV, and without phonons nothing is absorbed between the two.", "The transition across r²SCAN+rVV10's least direct gap, at the zone-boundary point k = (0, 0, 0.5), is weak: its Kane energy 2|p|²/m is 0.15 eV, as a mean over polarisations. That is summed over the 2 transitions within about 0.03 eV of the lowest. The first transition at that point whose mean Kane energy is 1 eV or more lies 0.64 eV higher.", "Some polarisation reaches 1 per μm at 6.73 eV, and at 7.11 eV all of them do, a spread of 0.38 eV. The first polarisation lies at 14° from c and the last at 38° from a, 71° apart.", "Up to 14 eV, the mean ε₂, smoothed by 0.1 eV, has peaks of 0.76 at 7.5 eV and 3.4 at 12.2 eV.", "The remaining notes are on the crystal's structure and ground state.", "Its volume ends 6% smaller than in the measured structure from which it began. The calculation leaves out thermal and zero-point expansion."]}, "run_times": {"this_property": ["HSE06 single point with band energies (72 atoms, 9 k-points, bands at 7 k-points): 38 s on 16 vCPUs (Intel Xeon).", "r²SCAN+rVV10 single point with independent-particle optics (72 atoms, 40 k-points, 20-point k-mesh for the optics, 250 bands, k·p interpolation between the k-points): 1.8 min on 16 vCPUs (Intel Xeon).", "r²SCAN+rVV10 single point with independent-particle optics (72 atoms, 40 k-points, 1 k-point for the optics, 119 empty bands): 37 s on 16 vCPUs (AMD EPYC).", "Together these used 48 vCPU-minutes."]}}